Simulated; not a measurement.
{"formula": "Cs4CdZnPb2", "space_group": "C2/m", "property": "effective masses", "method": {"name": "r²SCAN without spin–orbit coupling or phonons, as the bare bands' conductivity masses, averaged over each edge's carriers at 300 K", "program": "The DFT code and BoltzTraP2 26.3.1", "known_error": "In our tests against HSE06 with spin–orbit coupling, r²SCAN's mean masses were 8% off for the electrons of 12 semiconductors and 13% off for the holes of nine, which were mostly too light."}, "notes": ["A carrier's mass is the harmonic mean over directions.", "The distance to the next band is the least at one k-point, among the states within 0.1 eV of the edge.", "Spin–orbit coupling on its heavy atoms can change the masses markedly.", "Coordinates of k are in the reciprocal axes of the conventional cell."], "caution": "Some of these results are doubtful; see the notes after them.", "structure": {"cell": {"a": 8.584, "b": 12.17, "c": 7.157, "beta": 90.65}, "sites": [["Cs", "8j", 0.1568, 0.3335, 0.7496], ["Cd", "2a", 0, 0, 0], ["Zn", "2c", 0, 0, 0.5], ["Pb", "4i", 0.2424, 0, 0.7364]], "relaxed_in": "r²SCAN", "starting_structure": "a calculated one from the Open Quantum Materials Database"}, "values": {"electron_mass_mₑ": 0.45, "electron_masses_by_direction_mₑ": {"along b": 0.37, "at 2° from the normal to the bc plane": 0.45, "at 2° from c": 0.58}, "electron_density_of_states_mass_mₑ": 0.59, "effective_density_of_conduction_states_at_300_K_per_cm3": 1.1e+19, "conduction_bottom_at": "Γ", "distance_to_the_next_conduction_band_eV": 0.0, "hole_mass_mₑ": 1.4, "hole_masses_by_direction_mₑ": {"along b": 0.79, "at 7° from c": 2.1, "at 7° from the normal to the bc plane": 2.2}, "hole_density_of_states_mass_mₑ": 1.4, "effective_density_of_valence_states_at_300_K_per_cm3": 4.3e+19, "valence_top_at": "Γ", "distance_to_the_next_valence_band_eV": 0.33}, "ground_state": {"method": "r²SCAN", "program": "dft", "energy_above_hull_meV_per_atom": 2, "magnetic_order": "none"}, "notes_on_the_results": {"notes": ["With spin–orbit coupling the valence top is at a point near k = (0.44, 0, −0.39), so the holes' masses may differ from these.", "The remaining notes are on the crystal's structure and ground state.", "Spin–orbit coupling narrows the gap in r²SCAN little, if at all. In our tests on such compounds of Pb, Bi or Po, that gap was typically 20 to 30% narrower than HSE06's, which may itself be too wide."]}, "run_times": {"this_property": ["r²SCAN single point with band energies, 2 runs (8 atoms, 72 k-points): 15 s (bands at 1 k-point) and 27 s (bands at 44 k-points) on 4 vCPUs (Intel Xeon).", "r²SCAN single point with band energies, 5 runs (8 atoms, 72 k-points): from 9 s (bands at 115 k-points) to 32 s (bands at 287 k-points) on 16 vCPUs (Intel Xeon), summing to 2.1 min.", "BoltzTraP2, band interpolation and Boltzmann transport (8 atoms, 6 bands, 673 irreducible k-points): 20 s on 4 vCPUs (AMD EPYC).", "Together these used 37 vCPU-minutes."]}}